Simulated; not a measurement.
{"formula": "BaSeF6", "space_group": "R-3m", "property": "surface energy and band edges", "of": {"face": "(0 1 -1 2)", "termination": "F, with 2 F at 1.12 Å beneath it as cut"}, "method": {"name": "r²SCAN on a slab, with HSE06 for the band edges that are marked so", "program": "dft", "known_error": "In our tests on ten faces, ionisation energies were on average 0.4 eV off in HSE06 and 0.8 in r²SCAN, and up to 1.1 and 1.7 too low (MgO), and seven faces' affinities 0.3 and 0.4 eV off on average, and up to 0.9 and 1.2; the surface energy is untested."}, "notes": ["The band edges are the crystal's own, and leave out the face's states in the gap.", "The cut isn't flat, but goes round some atoms.", "The cut breaks 21.4 Ba–F (2.80 to 2.90 Å) bonds per nm², for the two new faces together.", "The slab is bare and stoichiometric. A learned potential (PET-OMat) chose its cut and starting positions, from which r²SCAN relaxed it, with its middle held. A reconstruction may have been missed.", "The remaining notes are on the crystal's structure and ground state.", "The gap of a halide in r²SCAN is typically 25 to 35% too narrow, by our tests."], "structure": {"cell": {"a": 7.506, "c": 7.316}, "sites": [["Ba", "3a", 0, 0, 0], ["Se", "3b", 0, 0, 0.5], ["F", "18h", 0.1176, 0.8824, 0.6639]], "relaxed_in": "r²SCAN", "starting_structure": "a calculated one from the Alexandria database", "slab": {"atoms": 48, "thickness_A": 19.1, "surface_cell": {"a": 4.97, "b": 7.51, "gamma": 90.0}}}, "values": {"surface_energy_J_per_m2": 0.26, "ionisation_energy_eV": 7.34, "electron_affinity_eV": 2.87, "ionisation_energy_hse06_eV": 8.02, "electron_affinity_hse06_eV": 2.57, "gap_at_face_eV": 4.32, "empty_surface_states_below_conduction_bottom_eV": 0.14, "tensile_surface_stress_averaged_over_directions_N_per_m": 1.1, "outer_atoms_move_out_from_slab_middle_A": {"F": -0.07}}, "ground_state": {"method": "r²SCAN", "program": "dft", "energy_above_hull_meV_per_atom": 44, "magnetic_order": "none"}, "run_times": {"this_property": ["The learned potential PET-OMat, first guess at the structure, which DFT may not use (8 atoms): 12 s on 4 vCPUs (Intel Xeon).", "The learned potential PET-OMat, screening and relaxations of candidate slabs, 3 runs (at most 128 atoms): from 58 s (1 face) to 9.8 min (13 faces) on 16 vCPUs (AMD EPYC), summing to 12 min.", "r²SCAN relaxation in a fixed cell, 6 runs (cell with vacuum): from 14 s (24 atoms, 12 k-points, 8 steps) to 41 s (48 atoms, 12 k-points, 9 steps) on 16 vCPUs (AMD EPYC), summing to 2.7 min.", "r²SCAN single point, 7 runs: from 4 s (8 atoms, 108 k-points) to 28 s (40 atoms, 4 k-points, cell with vacuum) on 4 vCPUs (AMD EPYC), summing to 88 s.", "r²SCAN single point, 5 runs (cell with vacuum): from 12 s (40 atoms, 9 k-points) to 21 s (64 atoms, 9 k-points) on 16 vCPUs (AMD EPYC), summing to 81 s.", "r²SCAN single point with band energies, 3 runs (cell with vacuum): from 34 s (40 atoms, 20 k-points, bands at 29 k-points) to 56 s (64 atoms, 9 k-points, bands at 16 k-points) on 16 vCPUs (AMD EPYC), summing to 2.1 min.", "r²SCAN single point with band energies, 2 runs (8 atoms, bands at 1 k-point): 5 s (54 k-points) and 5 s (80 k-points) on 4 vCPUs (AMD EPYC).", "HSE06 single point with band energies (8 atoms, 54 k-points, bands at 3 k-points): 15 s on 16 vCPUs (AMD EPYC).", "HSE06 single point, 3 runs (cell with vacuum): from 18 s (24 atoms, 6 k-points) to 42 s (40 atoms, 4 k-points) on 16 vCPUs (AMD EPYC), summing to 91 s.", "Together these used 5.4 vCPU-hours.", "These runs were for 3 cuts of its faces together."]}}